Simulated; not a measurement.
{"material": "amorphous Si₇₈B₂₂ oxynitride with 12% N", "family": "silicate glasses and oxynitrides", "design": {"base": "Si", "second": "B", "second_percent": 22, "third": null, "third_percent": 0, "fourth": null, "fourth_percent": 0, "nitrogen": 12}, "nominal_atomic_percent": {"B": 7.91, "N": 7.69, "O": 56.38, "Si": 28.03}, "method": "One cell of this glass, which learned potentials quenched from the melt and DFT then relaxed. One cell's values scatter about the glass's. Springs kept the hot anions from pairing. So fast a quench leaves more disorder than a real glass has, and the composition may really crystallise or unmix. VASP then calculated the cells in r²SCAN+rVV10 at one k-point, without spin. A cell counts as relaxed if no force is over 0.15 eV/Å. A learned potential proposes how the ions follow a strain or a field, and directions in which it slides are pinned. That can leave one cell's modulus a fifth too high. The moduli are Voigt's averages, an upper bound. Neighbours are counted within 1.32 times the cation's usual distance to its three nearest anions, and their means are over the cations. The mean bond length averages each kind of bond's median. The formation energy is from the elements' crystals and molecules, whose runs had their own cutoff and k-meshes, with no correction. The electrons' responses are plain r²SCAN's. The spectrum is of independent electrons on a finer mesh, with the empty bands raised by HSE06's shift. Tauc's line is fitted where α is 30,000 to 200,000 per cm, and no gap is given where it ends well below the cells' lowest transitions. The index is at 633 nm, from ε∞ in a finite field, with that spectrum's dispersion.", "check_against_measurements": {"summary": "Against measurements on dense films and bulk glasses of oxides and oxynitrides, this method's mean error, and its root-mean-square error in a change, were: density 1% low and 5% (45 cases); Young's modulus 18% low and 21% (29 cases); index 1% high and 3% (34 cases); dielectric constant κ 3% low and 37% (76 cases); Tauc gap 13% low and 23% (31 cases, and 1 with no value). Over amorphous materials of all sorts, they were 1% high and 2% for 50 bond lengths, and 1% high and 13% for 53 coordination numbers. No formation energy or thermal conductivity was compared.", "properties": {"density": {"bar": "met", "least_change_taken_as_resolved": "12%"}, "Young's modulus": {"bar": "missed, with an error in a change of 21% (23% among films), against a bar of 11% and 64% for predicting no change", "least_change_taken_as_resolved": "26%"}, "refractive index": {"bar": "missed, with an error in a change of 4.1% among films, against a bar of 3.5% and 19% for predicting no change", "least_change_taken_as_resolved": "7%"}, "dielectric constant κ": {"bar": "missed, with an error in a change of 37% (45% among films), against a bar of 15% and 90% for predicting no change", "least_change_taken_as_resolved": "57%"}, "Tauc gap": {"bar": "missed, with an error in a change of 23%, against a bar of 9% and 39% for predicting no change", "least_change_taken_as_resolved": "26%"}, "mean bond length": {"bar": "missed, with an error in a change of 2.7% among films, against a bar of 2% and 22% for predicting no change", "least_change_taken_as_resolved": "4%"}, "mean coordination number": {"bar": "missed, with an error in a change of 13% (15% among films), against a bar of 10% and 69% for predicting no change", "least_change_taken_as_resolved": "17%"}}}, "caution": "Some of these results are doubtful; see the notes after them.", "atoms_in_the_cell": {"B": 8, "N": 8, "O": 58, "Si": 29}, "density_g_per_cm3": 2.22, "youngs_modulus_gpa": 75.472, "mean_coordination": 3.73, "mean_bond_length_angstrom": 1.594, "formation_energy_ev_per_atom": -2.62, "bulk_modulus_gpa": 50.438, "shear_modulus_gpa": 30.174, "failures": [], "structure_from_the_learned_potential": {"cubic_cell_side_angstrom": 11.347, "positions_angstrom": {"B": [[8.4, 3.204, 4.295], [7.779, 1.431, 10.716], [3.195, 3.51, 0.644], [2.404, 9.954, 5.06], [4.941, 10.967, 0.622], [6.569, 8.305, 10.641], [7.037, 0.529, 1.513], [3.041, 7.658, 3.954]], "N": [[1.039, 2.264, 4.639], [2.738, 6.38, 3.551], [9.831, 3.332, 4.118], [1.324, 10.773, 4.461], [9.254, 7.598, 0.952], [7.842, 2.098, 5.077], [2.925, 8.821, 4.413], [10.088, 0.58, 4.962]], "O": [[7.65, 9.148, 4.78], [8.158, 6.278, 8.528], [10.825, 6.712, 7.847], [8.812, 1.387, 9.818], [1.613, 4.573, 9.311], [3.828, 10.243, 0.935], [4.286, 3.484, 11.16], [4.497, 10.908, 8.276], [2.618, 11.271, 10.17], [2.778, 8.667, 10.44], [5.895, 11.13, 1.579], [0.042, 0.89, 0.463], [9.554, 8.249, 9.479], [5.468, 2.462, 3.935], [4.303, 2.372, 6.391], [9.878, 5.369, 2.224], [2.954, 10.329, 6.269], [3.397, 3.88, 4.394], [3.803, 8.436, 7.972], [2.074, 6.298, 7.456], [10.056, 10.04, 0.062], [8.598, 5.259, 10.96], [6.331, 4.679, 9.902], [10.362, 9.298, 4.927], [6.726, 2.289, 10.556], [1.74, 1.169, 2.331], [0.271, 4.408, 7.037], [0.533, 6.558, 5.371], [1.949, 2.508, 7.723], [5.372, 8.573, 10.05], [7.851, 0.594, 0.426], [9.152, 7.297, 3.872], [6.389, 3.846, 1.228], [5.578, 9.521, 6.38], [7.845, 11.076, 6.503], [9.414, 1.737, 7.264], [5.211, 5.296, 3.152], [7.575, 9.228, 10.775], [6.777, 7.051, 11.115], [10.707, 10.627, 2.583], [10.975, 2.765, 9.055], [3.669, 6.411, 9.599], [2.101, 2.744, 0.317], [0.17, 7.303, 2.824], [8.94, 7.932, 6.668], [11.184, 3.083, 1.736], [7.421, 1.214, 2.619], [4.114, 1.938, 9.01], [7.38, 6.061, 2.021], [8.557, 3.766, 8.725], [7.568, 4.061, 3.635], [3.171, 4.291, 1.775], [1.217, 9.925, 0.761], [3.844, 4.358, 7.984], [3.416, 1.104, 4.309], [6.134, 11.322, 4.582], [5.105, 0.222, 10.753], [0.707, 4.795, 3.464]], "Si": [[5.899, 3.587, 11.043], [3.934, 8.008, 9.526], [4.043, 0.428, 9.543], [6.77, 10.231, 5.586], [9.423, 2.412, 8.737], [4.189, 9.786, 7.172], [9.938, 7.001, 2.461], [9.04, 8.375, 5.093], [11.171, 10.72, 1.012], [8.03, 6.426, 0.602], [3.637, 4.929, 3.188], [10.985, 10.602, 4.218], [4.096, 2.476, 4.795], [10.821, 2.092, 4.716], [6.666, 1.397, 4.043], [2.57, 10.042, 11.26], [0.578, 6.009, 6.899], [7.885, 5.002, 9.503], [1.853, 0.995, 3.958], [2.829, 5.443, 8.623], [9.16, 8.789, 10.993], [10.719, 4.14, 2.853], [6.607, 4.755, 2.548], [0.83, 3.526, 8.306], [3.556, 2.779, 7.758], [8.759, 0.966, 6.003], [1.014, 6.32, 3.834], [9.356, 7.324, 8.136], [0.943, 2.016, 1.207]]}}, "structure_relaxed_by_dft": {"cubic_cell_side_angstrom": 11.324, "positions_angstrom": {"B": [[8.368, 3.22, 4.308], [7.793, 1.406, 10.705], [3.185, 3.499, 0.654], [2.406, 9.934, 5.012], [4.946, 10.93, 0.643], [6.547, 8.302, 10.613], [7.056, 0.503, 1.525], [3.07, 7.668, 3.905]], "N": [[1.038, 2.279, 4.64], [2.726, 6.38, 3.538], [9.8, 3.342, 4.133], [1.3, 10.754, 4.459], [9.23, 7.591, 0.941], [7.807, 2.109, 5.08], [2.967, 8.86, 4.305], [10.057, 0.586, 4.939]], "O": [[7.615, 9.13, 4.746], [8.13, 6.249, 8.503], [10.788, 6.684, 7.821], [8.815, 1.363, 9.793], [1.633, 4.538, 9.287], [3.825, 10.217, 0.952], [4.284, 3.457, 11.156], [4.474, 10.873, 8.269], [2.62, 11.266, 10.175], [2.754, 8.652, 10.432], [5.911, 11.079, 1.595], [0.026, 0.901, 0.455], [9.511, 8.229, 9.445], [5.444, 2.458, 3.877], [4.349, 2.363, 6.366], [9.849, 5.366, 2.208], [2.939, 10.276, 6.245], [3.379, 3.873, 4.401], [3.788, 8.401, 7.962], [2.071, 6.286, 7.45], [10.039, 10.023, 0.044], [8.579, 5.237, 10.945], [6.315, 4.646, 9.881], [10.32, 9.278, 4.92], [6.742, 2.271, 10.57], [1.726, 1.178, 2.331], [0.286, 4.388, 7.013], [0.538, 6.566, 5.36], [1.985, 2.489, 7.683], [5.337, 8.568, 10.051], [7.868, 0.566, 0.438], [9.126, 7.266, 3.863], [6.385, 3.838, 1.245], [5.565, 9.495, 6.378], [7.824, 11.046, 6.486], [9.399, 1.736, 7.238], [5.187, 5.302, 3.158], [7.551, 9.227, 10.748], [6.775, 7.04, 11.065], [10.653, 10.615, 2.575], [10.985, 2.726, 9.023], [3.659, 6.39, 9.602], [2.081, 2.749, 0.315], [0.168, 7.315, 2.812], [8.893, 7.903, 6.642], [11.141, 3.08, 1.742], [7.434, 1.206, 2.626], [4.145, 1.937, 8.993], [7.344, 6.075, 2.016], [8.569, 3.749, 8.72], [7.54, 4.085, 3.654], [3.156, 4.278, 1.785], [1.207, 9.922, 0.783], [3.864, 4.356, 7.955], [3.402, 1.094, 4.31], [6.106, 11.313, 4.579], [5.107, 0.221, 10.752], [0.696, 4.799, 3.459]], "Si": [[5.897, 3.562, 11.039], [3.911, 7.991, 9.521], [4.05, 0.429, 9.537], [6.743, 10.209, 5.569], [9.427, 2.389, 8.717], [4.167, 9.753, 7.16], [9.916, 6.998, 2.446], [9.001, 8.351, 5.072], [11.131, 10.711, 1.01], [8.01, 6.414, 0.599], [3.613, 4.929, 3.195], [10.95, 10.577, 4.209], [4.093, 2.469, 4.774], [10.797, 2.094, 4.702], [6.649, 1.405, 4.035], [2.559, 10.028, 11.259], [0.578, 5.995, 6.879], [7.869, 4.978, 9.485], [1.836, 0.996, 3.96], [2.839, 5.427, 8.606], [9.135, 8.779, 10.958], [10.68, 4.142, 2.858], [6.586, 4.764, 2.556], [0.856, 3.496, 8.273], [3.594, 2.771, 7.731], [8.733, 0.966, 5.985], [1.01, 6.325, 3.817], [9.32, 7.298, 8.106], [0.926, 2.022, 1.207]]}}, "notes_on_the_results": {"known_limit": "Over the 6 cells of amorphous Si₇₈B₂₂ oxynitride with 12% N, 3 of the 49 B atoms have only two neighbours. The learned potential's fast quench often leaves such atoms, so boron's coordination here, and the properties that depend on it, needn't be a real glass's."}, "run_times": ["melt and quench on the learned potential PET-MAD-S 1.6 (with VASP's single points, to correct its pressure), 6 runs (100 to 103 atoms): 5,930 to 8,132 s each on 4 vCPUs (AMD EPYC).", "r²SCAN+rVV10 relaxation in VASP, 6 runs (100 to 103 atoms): 277 to 643 s each on 16 vCPUs (AMD EPYC, Intel Xeon).", "r²SCAN response to a field in VASP, 4 runs (100 to 103 atoms): 939 to 1,726 s each on 16 vCPUs (AMD EPYC, Intel Xeon).", "r²SCAN response to a field in VASP (again, by damped steps, as the Born charges had missed their sum rule) (100 atoms): 1,096 s on 16 vCPUs (Intel Xeon).", "r²SCAN+rVV10 force constants in VASP, 4 runs (100 to 103 atoms): 443 to 1,444 s each on 16 vCPUs (AMD EPYC, Intel Xeon).", "r²SCAN+rVV10 elastic constants in VASP, 6 runs (100 to 103 atoms): 627 to 1,060 s each on 16 vCPUs (AMD EPYC, Intel Xeon).", "HSE06 levels in VASP, 4 runs (100 to 103 atoms): 96 to 189 s each on 16 vCPUs (AMD EPYC).", "r²SCAN optical spectrum in VASP, 4 runs (100 to 103 atoms): 392 to 732 s each on 16 vCPUs (AMD EPYC)."]}